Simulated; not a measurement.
{"fragment": "F", "formula": "F", "covered_by": "F*, 12 in the cell, or 8.6 a nm²", "face": "Al₃Ta(110)", "about": "Part of a network of reactions for the thermal atomic layer deposition of Al3Ta on itself. The slab was cut from the crystal at rev-vdW-DF2's lattice (a = 3.846, c = 8.550 Å), and is 8.1 Å thick, with its lowest 57% of atoms held and Al outermost. In rev-vdW-DF2 it had the lowest surface energy of 23 endings of 9 low-index faces that aren't polar, each in its smallest cell, at chemical potentials midway between those of the film's equilibria with its two neighbouring solids. In rev-vdW-DF2's tests of this slab with Cl, CO and an adatom, a finer k-mesh than the energies' moved an energy of adsorption by up to 0.01 eV (0.7%), a wider cell (where the site was the same) by 0.01 eV (0.6%), and more held layers by 0.04 eV (2.3%), where the percentages are of those energies' mean size.", "method": "Plane-wave PAW DFT in our DFT code. rev-vdW-DF2 made the structures and vibrations, from starts that learned potentials proposed, and r²SCAN+rVV10, optB88-vdW and RPBE are single points on those structures. optB88-vdW is close kin to rev-vdW-DF2, so their agreement shows little. RPBE has no dispersion, so it binds large fragments too weakly, to the slab and to each other. A star marks what is adsorbed. Energies are electronic, with no zero-point energy unless they say so. PET-MAD ran with D3 dispersion. The slab is Al66Ta18, with its lowest 48 atoms held, in a cell of 1.40 nm² by 22.5 Å, with a dipole correction. Its k-mesh is 2×2 shifted for structures and 3×3 for energies, which are extrapolated from a Gaussian smearing of 0.2 eV. Each energy had a search for lower electronic states. rev-vdW-DF2's also tested for a magnet, and the other methods have spin only where it found one. In a bond or a structure the slab's atoms are marked (s) and the layer's (l), and z is from the slab's highest atom under the layer alone. Atoms count as bonded within 1.22 times the sum of their covalent radii plus 0.1 Å, and hollows of different stacking aren't told apart. Wavenumbers are with the slab held still, so by the reduced mass the stretch of a bond to one of its atoms is too low, by up to about half where that atom is much the lighter. The layer is held still too, so the stretch of a heavy atom's bond to one of its light atoms can be several times too low. The layer's copies are spectators, and whatever the equation names is added to them. Every structure has that same count, which stay whole on the slab but are arranged anew, and its energy is taken against the layer alone, as its own search arranged it, which needn't be the lowest way. What is added can squeeze the spectators into the rest of a small cell, which can cost more than on a wide face at this coverage. Only a metal atom that is added, bare or in a complex, may bond to spectators, and not if one of its ligands is their like. Any other bond to one counts as another species, and so as another step. Whether such a layer would form, or last at a process's temperature, isn't tested here.", "the_layer_alone_in_rev-vdW-DF2": {"copies_by_their_bonds": {"F to 2 Al": 12}}, "known_errors": ["Against 9 binding energies of H, O and small molecules on Ru, Rh and Ir, derived from measurements, the mean absolute error was 0.33 eV (29% of the mean size) in rev-vdW-DF2, 0.49 (43%) in r²SCAN+rVV10, 0.33 (29%) in optB88-vdW and 0.29 (25%) in RPBE. In rev-vdW-DF2, all of them were too strong. RPBE's error is mostly that of NH₃ and two alkanes, which it binds too weakly or not at all. In rev-vdW-DF2, 7 differences between them of over 0.2 eV (0.61 on average) were 25% off, and 100% had the right sign. So rev-vdW-DF2 missed our pass mark (0.2 eV and 25%, with differences under 50% off and 85% right in sign). Trends between faces are barely tested. No measured case had a halogen, a precursor or a large ligand, or was on Mo or a compound.", "That check is of clean faces. Among spectators only two values were checked, water's binding among O on Ru and CO's barrier to burning among O on Rh (with 0.44 of a layer, against the measured 0.5), and the mean absolute error was 0.18 eV (20% of the mean size) in rev-vdW-DF2, 0.33 (37%) in r²SCAN+rVV10, 0.18 (21%) in optB88-vdW and 0.27 (30%) in RPBE. These are too few for a pass.", "A lower arrangement may exist. A fragment that is no step's reactant has seldom had such a start.", "Of 161 random states and tops on covered faces, a search twice as long from another seed found one lower by over 0.1 eV for 29 (18%), by 1.12 eV at most, and only a higher one for 25. It found one for 1 of the 2 that had none.", "In 14 random cases with no spin in the narrower cells, VASP's r²SCAN+rVV10 gave the saddles' heights over their two ends within 0.008 eV of this program's on average (1.0% of their mean size), and 0.04 eV at worst."], "search": "The learned potential PET-MAD relaxed 68 starts, and then 32 changes to the lowest. Another learned potential relaxed the lowest again. DFT relaxed 5 of the proposed structures.", "reaction": "F(g) → F*", "its_energy_eV": {"covered": {"rev-vdW-DF2": -5.65, "r²SCAN+rVV10": -5.56, "optB88-vdW": -5.77, "RPBE": -5.12, "range": "0.65 eV, 12% of their mean size (0.21 eV without RPBE)", "signs": "agree"}, "clean": {"rev-vdW-DF2": -5.58, "r²SCAN+rVV10": -5.42, "optB88-vdW": -5.59, "RPBE": -5.12}}, "rise_from_the_clean_face_eV": {"rev-vdW-DF2": -0.07, "r²SCAN+rVV10": -0.14, "optB88-vdW": -0.18, "RPBE": 0.0, "range": "0.18 eV, of values near zero (0.11 eV without RPBE)", "signs": "too near zero to tell"}, "in_rev-vdW-DF2": {"bonded": "F to 1 Al", "bonded_on_the_clean_face": "F to 2 Al", "bonds_to_the_slab_Å": {"F1–Al(s)": [1.67]}, "bader_charge_e": -0.87, "work_function_eV": {"the_layer_alone": 5.18, "with_it": 5.47}, "to_the_nearest_spectators_Å": ["F1–F(l) 2.71", "F1–F(l) 2.77", "F1–F(l) 2.82"], "structure_Å": "F1 0.00 0.00 2.32; Al(s) -0.11 0.87 0.89; F(l) 1.48 1.89 1.04; F(l) -1.20 2.30 1.34; F(l) 1.64 -2.01 1.21"}, "notes_on_the_results": {"doubts": ["F*, with the layer, moves an atom of the slab by about 1.65 Å, so it doesn't simply lie on the face as that was cut."]}, "run_times": ["a search for a fragment's layers with the learned potential PET-MAD (114 atoms): 6,255 s on 16 vCPUs (AMD EPYC).", "anneals by molecular dynamics, and relaxations with a learned potential, and not DFT (96 atoms): 105 s on one shared H100.", "relaxations with a learned potential, and not DFT, 2 runs (96 to 97 atoms): 2 s each on one shared H100.", "rev-vdW-DF2 relaxation of a slab in our DFT code, 10 runs (96 to 97 atoms): 53 to 322 s each on 16 vCPUs (AMD EPYC, Intel Xeon).", "rev-vdW-DF2 single point on a slab in our DFT code, with a search for lower electronic states, 4 runs (96 to 97 atoms): 53 to 696 s each on 16 vCPUs (AMD EPYC, Intel Xeon).", "a search for a fragment's poses with the learned potential PET-MAD (85 atoms): 61 s on 16 vCPUs (AMD EPYC).", "a search for a fragment's poses among spectators with the learned potential PET-MAD (97 atoms): 230 s on 16 vCPUs (AMD EPYC).", "r²SCAN+rVV10 single point on a slab in our DFT code, with a search for lower electronic states, 2 runs (96 to 97 atoms): 161 to 182 s each on 16 vCPUs (AMD EPYC).", "optB88-vdW single point on a slab in our DFT code, with a search for lower electronic states, 2 runs (96 to 97 atoms): 59 to 66 s each on 16 vCPUs (AMD EPYC, Intel Xeon).", "RPBE single point on a slab in our DFT code, with a search for lower electronic states, 2 runs (96 to 97 atoms): 47 to 52 s each on 16 vCPUs (AMD EPYC, Intel Xeon).", "rev-vdW-DF2 force constants of an adsorbate by finite differences in our DFT code (97 atoms): 345 s on 16 vCPUs (AMD EPYC)."]}